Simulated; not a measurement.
{"material": "amorphous Ge₃₂Te₅₀Se₁₃S₅", "nominal_atomic_percent": {"Ge": 32.0, "S": 5.0, "Se": 13.0, "Te": 50.0}, "how_its_cells_were_made": "A learned potential (a NEP) cooled 6 melts of about 100 atoms (starting temperature 1200 K) at 0.7 K/ps, under 0.3 GPa, and another, PET-MAD, annealed them. VASP, in r²SCAN+rVV10 without spin, then relaxed each glass's atoms and volume at 0 K. The melts were cooled under a load, which was chosen to bring six trial glasses near their measured densities. So fast a quench leaves more disorder than a real glass has, and the composition may really crystallise or unmix.", "cell": "Number 4 of 6. One cell's values scatter about the glass's.", "atoms_in_the_cell": {"Ge": 32, "S": 5, "Se": 13, "Te": 50}, "structure": {"method": "A learned potential's quench, last relaxed in r²SCAN+rVV10 by our DFT code.", "cubic_cell_side_angstrom": 14.787, "positions_angstrom": {"Ge": [[0.94, 3.64, 5.0], [13.6, 11.07, 11.16], [0.51, 0.2, 0.79], [7.08, 13.49, 6.08], [6.06, 14.47, 13.03], [11.91, 10.71, 7.88], [12.21, 2.81, 5.06], [8.13, 1.85, 10.44], [13.23, 1.58, 9.7], [11.2, 3.88, 12.08], [8.35, 10.16, 7.52], [6.41, 4.73, 5.17], [8.97, 1.31, 14.64], [4.83, 8.12, 12.99], [12.04, 8.07, 10.96], [13.98, 12.78, 0.4], [7.95, 5.15, 12.74], [14.74, 4.66, 10.79], [2.09, 12.55, 3.45], [13.09, 6.11, 5.21], [9.21, 10.0, 13.95], [4.62, 9.54, 6.82], [13.64, 14.39, 4.53], [3.02, 13.01, 14.14], [8.53, 5.37, 2.38], [8.03, 8.47, 11.13], [7.2, 2.49, 4.3], [4.73, 5.95, 7.61], [2.88, 6.4, 1.23], [1.08, 3.93, 2.47], [5.93, 8.12, 0.48], [4.54, 13.3, 5.93]], "S": [[12.63, 4.53, 3.7], [4.23, 12.2, 3.94], [6.68, 4.82, 7.43], [10.3, 10.13, 6.38], [2.43, 0.36, 14.3]], "Se": [[8.91, 3.02, 2.64], [13.21, 3.92, 9.11], [0.46, 5.7, 6.13], [14.27, 2.08, 6.08], [13.71, 9.1, 12.48], [5.36, 12.75, 14.55], [6.82, 9.51, 5.76], [0.62, 6.24, 1.97], [9.96, 3.66, 14.16], [4.83, 8.08, 8.67], [6.22, 6.86, 11.41], [8.8, 8.23, 8.92], [8.03, 6.36, 4.43]], "Te": [[6.12, 0.71, 8.98], [7.76, 12.08, 3.98], [11.08, 10.98, 10.4], [7.81, 9.69, 1.35], [11.48, 11.24, 14.23], [3.32, 2.8, 5.81], [6.15, 3.16, 11.89], [13.05, 12.17, 3.11], [9.81, 7.65, 12.87], [2.06, 11.62, 12.11], [6.54, 5.52, 0.63], [1.73, 11.49, 1.06], [10.6, 8.63, 3.16], [4.02, 5.98, 5.06], [7.98, 14.26, 2.26], [1.57, 6.57, 9.97], [2.63, 8.7, 5.48], [6.1, 1.96, 14.42], [1.44, 0.31, 3.24], [4.45, 14.53, 11.0], [0.51, 10.61, 9.17], [2.63, 0.14, 6.63], [1.27, 2.66, 11.85], [10.61, 6.56, 1.34], [9.58, 4.99, 10.38], [10.55, 3.59, 6.95], [14.24, 13.35, 12.22], [11.45, 0.81, 3.66], [13.64, 8.65, 8.15], [0.35, 11.2, 4.83], [10.99, 13.64, 0.79], [4.31, 10.12, 11.41], [12.12, 1.45, 12.08], [5.6, 0.84, 3.07], [3.91, 11.75, 7.95], [8.25, 1.04, 6.27], [11.6, 0.25, 8.11], [13.14, 5.63, 12.65], [11.14, 6.31, 6.91], [7.75, 12.55, 8.45], [8.58, 14.58, 12.26], [14.36, 2.65, 0.73], [1.01, 1.04, 9.66], [13.19, 8.4, 4.02], [4.14, 8.46, 2.31], [2.72, 6.69, 13.41], [13.2, 13.06, 7.02], [7.5, 10.79, 12.14], [3.66, 3.99, 1.93], [3.39, 4.57, 9.35]]}}, "density": {"method": "The volume that VASP's r²SCAN+rVV10 gave after the learned potential's quench.", "known_error": "It was about 4% under the measured density in 32 chalcogenide glasses and films.", "g_per_cm3": 5.08}, "thermal_conductivity": {"method": "Calculated by the harmonic theory of Allen and Feldman, in r²SCAN+rVV10 without spin, by our plane-wave PAW DFT code. That relaxed the cell's atoms again at its volume, to 0.003 eV/Å, and found its force constants by perturbation theory, at 300 eV and Γ. They were interpolated to 4×4×4 wavevectors, with the long-ranged forces of the Born charges. A mode's diffusivity sums its couplings to the others by the heat flux, and we gave that sum's delta function a Gaussian's standard deviation of 0.33 meV, which is four spacings of the lower half of the modes. The modes have Bose–Einstein statistics, and the structure is frozen at every temperature. Anharmonicity, the long free paths of sound waves, any electrons' heat and a film's interfaces are left out.", "known_error": "It usually reads low, and it failed its check on changes. For about 35 chalcogenide glasses and films at room temperature, it gave a median of about 0.75 of the measured value, and 0.6 to 1.15 for eight in ten. Most bulk selenides read about 0.7, as did Ge₂Sb₂Te₅, the best-measured film, while one laboratory's films and two Te-rich glasses mostly read high. It followed the changes among bulk Ge–Ga–Se glasses, but among like tellurides it did worse than assuming none. Other temperatures are unchecked, and many such glasses soften or crystallise below 600 K.", "at_300_k_w_per_m_k": 0.138, "along_x_y_and_z_at_300_k_w_per_m_k": [0.141, 0.148, 0.126], "by_temperature_w_per_m_k": {"100 K": 0.129, "150 K": 0.135, "200 K": 0.137, "250 K": 0.138, "300 K": 0.138, "400 K": 0.139, "500 K": 0.139, "600 K": 0.139}}, "dielectric_response": {"method": "Perturbation theory in r²SCAN+rVV10 by our DFT code, on one shifted k-point, with the ions' part from the harmonic modes at Γ. One soft mode can dominate that part in a cell.", "known_error": "These weren't checked against measurements, and defect levels in a quenched cell's gap can inflate them. In 99 chalcogenide cells the electronic constant was a median 6% above that of a method in VASP, and the static one 9%. In this cell, the program warned that the k-points may be too few for this response.", "electronic_dielectric_constant": 14.7, "static_dielectric_constant": 29.1, "mean_born_charges_e": {"Ge": 2.27, "S": -2.23, "Se": -1.79, "Te": -0.77}}, "run_times": ["r²SCAN+rVV10 relaxation, perturbation theory with a field and Allen–Feldman sums in our DFT code (100 atoms): 1,339 s on 16 vCPUs (AMD EPYC)."]}